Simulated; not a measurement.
{"series": "P on Zn's site in different crystals", "what_changes": "the host, in order of its band gap", "about": "These values are gathered from the members' own records, and the series may have further members that aren't given here. A pair of members is compared in the methods that have both. The methods disagree on it if two put it in opposite orders, each by more than any stated margin, and it's otherwise too close to tell if one is within that margin. Signs are counted likewise. A percentage is null where the mean size is within the margin. Agreement between methods doesn't show that they're right.", "quantities": [{"quantity": "the donor level, at which it stops being positive, in eV below the conduction-band bottom", "methods_and_checks": ["Each member is one guest atom in a supercell at one k-point, corrected for the cell's size, and usually by a larger cell in r²SCAN, which in narrow gaps has four. With VASP its structures were searched for in PBEsol and relaxed in r²SCAN, with rVV10 where that is named. The hybrids HSE06 and DD-RSH-CAM, in our DFT code, start mainly from those and from each other's, and r²SCAN's levels are set against HSE06's band edges, so the three aren't independent. Spin–orbit coupling is left out. Where an element has several sites, members may be on different ones. A value that isn't settled is left out, and the members' own records have further doubts. On 104 measured levels r²SCAN was 14% of the gap off on average, which passed our mark. It missed on 3d metals on a site and in Ge. On 105 measured levels HSE06 was 13% of the gap off on average, which passed our mark. It missed on 3d metals on a site, on interstitials and in Ge. On 98 measured levels DD-RSH-CAM was 16% of the gap off on average, which passed our mark. It missed on 3d metals on a site, on interstitials, in Ge, on single acceptors, on interstitial hydrogen and on 3d metals. The tests of the method as it's run here weren't blind: the calculation, and our rules for which values count, were refined after results on those cases had been seen, though nothing was fitted to them. In earlier blind tests against measurement, all three passed our mark on hydrogen and missed it on single donors, and r²SCAN passed it on 3d metals and missed it on single acceptors. A level in the gap is never negative, so the tally of signs says nothing here."], "members": [{"member": "ZnO (P6_3mc)", "note": "None is counted, though there may be one, in r²SCAN. It isn't settled in HSE06 and DD-RSH-CAM."}, {"member": "ZnInGaO4 (R3m)", "note": "None is counted, though there may be one, in r²SCAN. It isn't settled in HSE06 and DD-RSH-CAM."}, {"member": "ZnTe (F-43m)", "r²SCAN+rVV10": 1.22, "HSE06": 1.18, "DD-RSH-CAM": 1.48}, {"member": "ZnSe (F-43m)", "r²SCAN": 0.95, "HSE06": 0.88, "DD-RSH-CAM": 1.21}, {"member": "MgZn7Se8 (F-43m)", "r²SCAN": 0.9, "HSE06": 0.82, "DD-RSH-CAM": 1.18}, {"member": "Zn2SnO4 (P4_122)", "note": "None is counted, though there may be one, in r²SCAN. It isn't settled in HSE06 and DD-RSH-CAM."}, {"member": "MgZn3Se4 (P-43m)", "r²SCAN": 1.02, "HSE06": 0.99, "DD-RSH-CAM": 1.35}, {"member": "Zn4SeS3 (P-43m)", "r²SCAN": 1.31, "HSE06": 1.24, "DD-RSH-CAM": 1.52}, {"member": "MgZnSe2 (P-4m2)", "r²SCAN+rVV10": 1.26, "HSE06": 1.19, "DD-RSH-CAM": 1.58}, {"member": "MgZnO2 (Pmc2_1)", "note": "None is counted, though there may be one, in r²SCAN. It isn't settled in HSE06 and DD-RSH-CAM."}, {"member": "ZnS (F-43m)", "r²SCAN": 1.56, "HSE06": 1.47, "DD-RSH-CAM": 1.73}], "agreement": {"margin": 0.05, "all methods": {"on_each_member's_sign": {"agree": 7, "disagree": 0}, "on_each_pair's_order": {"agree": 17, "disagree": 0, "too_close_to_tell": 4}}, "DD-RSH-CAM against HSE06": {"on_each_member's_sign": {"agree": 7, "disagree": 0}, "on_each_pair's_order": {"agree": 17, "disagree": 0, "too_close_to_tell": 4}, "mean_difference": 0.326, "mean_absolute_difference_as_percent_of_the_mean_size": 29.3, "mean_absolute_difference_in_changes_between_members_as_percent_of_their_mean_size": 21.3}, "r²SCAN against HSE06": {"on_each_member's_sign": {"agree": 5, "disagree": 0}, "on_each_pair's_order": {"agree": 9, "disagree": 0, "too_close_to_tell": 1}, "mean_difference": 0.068, "mean_absolute_difference_as_percent_of_the_mean_size": 6.3, "mean_absolute_difference_in_changes_between_members_as_percent_of_their_mean_size": 7.8}, "r²SCAN+rVV10 against HSE06": {"on_each_member's_sign": {"agree": 2, "disagree": 0}, "on_each_pair's_order": {"agree": 0, "disagree": 0, "too_close_to_tell": 1}, "mean_difference": 0.055, "mean_absolute_difference_as_percent_of_the_mean_size": 4.6, "mean_absolute_difference_in_changes_between_members_as_percent_of_their_mean_size": null}}}, {"quantity": "the acceptor level, at which it turns negative, in eV above the valence-band top", "methods_and_checks": ["Each member is one guest atom in a supercell at one k-point, corrected for the cell's size, and usually by a larger cell in r²SCAN, which in narrow gaps has four. With VASP its structures were searched for in PBEsol and relaxed in r²SCAN, with rVV10 where that is named. The hybrids HSE06 and DD-RSH-CAM, in our DFT code, start mainly from those and from each other's, and r²SCAN's levels are set against HSE06's band edges, so the three aren't independent. Spin–orbit coupling is left out. Where an element has several sites, members may be on different ones. A value that isn't settled is left out, and the members' own records have further doubts. On 104 measured levels r²SCAN was 14% of the gap off on average, which passed our mark. It missed on 3d metals on a site and in Ge. On 105 measured levels HSE06 was 13% of the gap off on average, which passed our mark. It missed on 3d metals on a site, on interstitials and in Ge. On 98 measured levels DD-RSH-CAM was 16% of the gap off on average, which passed our mark. It missed on 3d metals on a site, on interstitials, in Ge, on single acceptors, on interstitial hydrogen and on 3d metals. The tests of the method as it's run here weren't blind: the calculation, and our rules for which values count, were refined after results on those cases had been seen, though nothing was fitted to them. In earlier blind tests against measurement, all three passed our mark on hydrogen and missed it on single donors, and r²SCAN passed it on 3d metals and missed it on single acceptors. A level in the gap is never negative, so the tally of signs says nothing here."], "members": [{"member": "ZnO (P6_3mc)", "note": "None is counted, though there may be one, in r²SCAN. It isn't settled in HSE06 and DD-RSH-CAM."}, {"member": "ZnInGaO4 (R3m)", "note": "None is counted, though there may be one, in r²SCAN. It isn't settled in HSE06 and DD-RSH-CAM."}, {"member": "ZnTe (F-43m)", "r²SCAN+rVV10": 1.67, "HSE06": 1.61, "DD-RSH-CAM": 1.78}, {"member": "ZnSe (F-43m)", "r²SCAN": 2.03, "HSE06": 2.07, "DD-RSH-CAM": 2.46}, {"member": "MgZn7Se8 (F-43m)", "r²SCAN": 2.03, "HSE06": 2.04, "DD-RSH-CAM": 2.49}, {"member": "Zn2SnO4 (P4_122)", "note": "None is counted, though there may be one, in r²SCAN. It isn't settled in HSE06 and DD-RSH-CAM."}, {"member": "MgZn3Se4 (P-43m)", "r²SCAN": 2.15, "HSE06": 2.16, "DD-RSH-CAM": 2.61}, {"member": "Zn4SeS3 (P-43m)", "r²SCAN": 2.4, "HSE06": 2.38, "DD-RSH-CAM": 2.82}, {"member": "MgZnSe2 (P-4m2)", "r²SCAN+rVV10": 2.33, "HSE06": 2.29, "DD-RSH-CAM": 2.76}, {"member": "MgZnO2 (Pmc2_1)", "note": "None is counted, though there may be one, in r²SCAN. It isn't settled in HSE06 and DD-RSH-CAM."}, {"member": "ZnS (F-43m)", "r²SCAN": 2.61, "HSE06": 2.61, "DD-RSH-CAM": 3.09}], "agreement": {"margin": 0.05, "all methods": {"on_each_member's_sign": {"agree": 7, "disagree": 0}, "on_each_pair's_order": {"agree": 20, "disagree": 0, "too_close_to_tell": 1}}, "DD-RSH-CAM against HSE06": {"on_each_member's_sign": {"agree": 7, "disagree": 0}, "on_each_pair's_order": {"agree": 20, "disagree": 0, "too_close_to_tell": 1}, "mean_difference": 0.407, "mean_absolute_difference_as_percent_of_the_mean_size": 18.8, "mean_absolute_difference_in_changes_between_members_as_percent_of_their_mean_size": 28.2}, "r²SCAN against HSE06": {"on_each_member's_sign": {"agree": 5, "disagree": 0}, "on_each_pair's_order": {"agree": 9, "disagree": 0, "too_close_to_tell": 1}, "mean_difference": -0.008, "mean_absolute_difference_as_percent_of_the_mean_size": 0.7, "mean_absolute_difference_in_changes_between_members_as_percent_of_their_mean_size": 9.0}, "r²SCAN+rVV10 against HSE06": {"on_each_member's_sign": {"agree": 2, "disagree": 0}, "on_each_pair's_order": {"agree": 1, "disagree": 0}, "mean_difference": 0.05, "mean_absolute_difference_as_percent_of_the_mean_size": 2.6, "mean_absolute_difference_in_changes_between_members_as_percent_of_their_mean_size": 2.9}}}, {"quantity": "formation energy from the elements at 0 K, with the Fermi level in mid-gap, in eV", "methods_and_checks": ["The guest comes from its element at 0 K, and any atom that it replaces returns to its own, so no compound limits their chemical potentials. The Fermi level is in the middle of HSE06's gap, and each method has its own lowest charge there. The elements have r²SCAN's structures and magnetic orders in each method, but for weak moments and moves worth under 0.05 eV, and any change that r²SCAN found in a larger supercell is added in each. Unless it's noted otherwise, the r²SCAN and rev-vdW-DF2 values are VASP's, shifted by our DFT code's difference from it on single points in r²SCAN. The HSE06 value comes from the same code and supercells as its levels, with no dispersion forces. The rev-vdW-DF2 value comes from single points in VASP on r²SCAN's structures and spins, at each charge within 0.5 eV of the lowest in r²SCAN. HSE06's and rev-vdW-DF2's formation energies haven't been checked against measurements."], "members": [{"member": "ZnO (P6_3mc)", "r²SCAN": -2.21, "HSE06": -2.59, "rev-vdW-DF2": -2.15}, {"member": "ZnInGaO4 (R3m)", "r²SCAN": -3.97, "HSE06": -4.33, "rev-vdW-DF2": -3.79}, {"member": "ZnTe (F-43m)", "note": "The charge in mid-gap is 0 in r²SCAN+rVV10, 0 in HSE06, +1 in rev-vdW-DF2.", "r²SCAN+rVV10": 3.34, "HSE06": 3.62, "rev-vdW-DF2": 2.98}, {"member": "ZnSe (F-43m)", "r²SCAN": 3.64, "HSE06": 3.78, "rev-vdW-DF2": 3.06}, {"member": "MgZn7Se8 (F-43m)", "r²SCAN": 3.58, "HSE06": 3.73, "rev-vdW-DF2": 3.05}, {"member": "Zn2SnO4 (P4_122)", "r²SCAN": -2.5, "HSE06": -2.67, "rev-vdW-DF2": -2.48}, {"member": "MgZn3Se4 (P-43m)", "r²SCAN": 3.56, "HSE06": 3.74, "rev-vdW-DF2": 2.99}, {"member": "Zn4SeS3 (P-43m)", "r²SCAN": 3.94, "rev-vdW-DF2": 3.38}, {"member": "MgZnSe2 (P-4m2)", "r²SCAN+rVV10": 3.5, "HSE06": 3.7, "rev-vdW-DF2": 2.97}, {"member": "MgZnO2 (Pmc2_1)", "r²SCAN": -1.18, "HSE06": -1.37, "rev-vdW-DF2": -1.04}, {"member": "ZnS (F-43m)", "r²SCAN": 4.2, "HSE06": 4.29, "rev-vdW-DF2": 3.63}], "agreement": {"margin": 0.1, "all methods": {"on_each_member's_sign": {"agree": 11, "disagree": 0}, "on_each_pair's_order": {"agree": 42, "disagree": 0, "too_close_to_tell": 11}}, "HSE06 against rev-vdW-DF2": {"on_each_member's_sign": {"agree": 10, "disagree": 0}, "on_each_pair's_order": {"agree": 34, "disagree": 0, "too_close_to_tell": 11}, "mean_difference": 0.268, "mean_absolute_difference_as_percent_of_the_mean_size": 20.2, "mean_absolute_difference_in_changes_between_members_as_percent_of_their_mean_size": 19.3}, "r²SCAN against rev-vdW-DF2": {"on_each_member's_sign": {"agree": 9, "disagree": 0}, "on_each_pair's_order": {"agree": 33, "disagree": 0, "too_close_to_tell": 3}, "mean_difference": 0.268, "mean_absolute_difference_as_percent_of_the_mean_size": 12.6, "mean_absolute_difference_in_changes_between_members_as_percent_of_their_mean_size": 11.3}, "r²SCAN+rVV10 against rev-vdW-DF2": {"on_each_member's_sign": {"agree": 2, "disagree": 0}, "on_each_pair's_order": {"agree": 0, "disagree": 0, "too_close_to_tell": 1}, "mean_difference": 0.445, "mean_absolute_difference_as_percent_of_the_mean_size": 15.0, "mean_absolute_difference_in_changes_between_members_as_percent_of_their_mean_size": null}}}]}